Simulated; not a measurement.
{"formula": "Cu4Zr7S16", "space_group": "R3m", "property": "point defect", "of": {"defect": "Mg on Cu's site", "site": ["Cu", "3a", 0, 0, 0.2866]}, "method": {"name": "r²SCAN supercell at one k-point, searched from several starting structures in PBEsol, corrected for its size, and set against HSE06's band edges", "program": "VASP 6.6.1, with our DFT code for the band edges and the permittivity, and pydefect 0.10.1 for the correction"}, "notes": ["Only the nearest neighbours are listed, so longer bonds may be left out.", "The remaining notes are on the crystal's structure and ground state.", "r²SCAN puts Cu's and Ag's filled d levels too high, so such a compound's gap is typically 0.6 to 1.1 eV too narrow, and can close."], "caution": "Some of these results are doubtful; see the notes after them.", "structure": {"cell": {"a": 7.424, "c": 35.788}, "sites": [["Cu", "3a", 0, 0, 0], ["Cu", "3a", 0, 0, 0.119], ["Cu", "3a", 0, 0, 0.2866], ["Cu", "3a", 0, 0, 0.6202], ["Zr", "3a", 0, 0, 0.8099], ["Zr", "9b", 0.1616, 0.8384, 0.3891], ["Zr", "9b", 0.1676, 0.8324, 0.8931], ["S", "3a", 0, 0, 0.1845], ["S", "3a", 0, 0, 0.4304], ["S", "3a", 0, 0, 0.6838], ["S", "3a", 0, 0, 0.9341], ["S", "9b", 0.1612, 0.8388, 0.7658], ["S", "9b", 0.1678, 0.8322, 0.2642], ["S", "9b", 0.1694, 0.8306, 0.0176], ["S", "9b", 0.1743, 0.8257, 0.5178]], "relaxed_in": "r²SCAN", "starting_structure": "a guess, made by putting other elements into another crystal's structure, and relaxing or resizing it with learned potentials"}, "values": {"host_band_gap_eV": 1.09, "stable_charges": [1, 0], "transition_levels": [{"charges": "+1/0", "above_valence_band_eV": 1.08, "below_conduction_band_eV": 0.01, "kind": "shallow donor"}], "formation_energy_with_fermi_level_at_valence_band_top_eV": {"+1": -1.48, "0": -0.4}, "formation_energy_with_fermi_level_in_mid_gap_eV": -0.94, "growth_for_these_energies": {"favours_the_defect": "most", "chemical_potentials_from_elements_at_0_K_eV": {"Mg": -2.53, "Cu": -0.01}, "in_equilibrium_with": ["solid MgS from the Materials Project", "solid CuZr₄S₈ from the Materials Project", "solid CuZr₂S₄ from the Materials Project"]}}, "ground_state": {"method": "r²SCAN", "program": "our DFT code", "energy_above_hull_meV_per_atom": 0, "magnetic_order": "none"}, "notes_on_the_results": {"notes": ["Its formation energy is below zero at every Fermi level, so either the crystal takes up this defect in bulk, or a competing phase that would limit it isn't listed.", "Charges from +1 to −1 were calculated, in a supercell of 81 atoms whose images lie 12.7 Å apart. There, at one mean-value k-point, away from Γ, VASP relaxed twelve defect structures with PBEsol, and then, with r²SCAN, the best at each charge that the defect held. A relaxation stops, often at its first step in the second functional, once it is predicted to gain under 4 meV more in the first or 8 meV in the second, and that gain is counted. One that runs out of steps may have up to 50 meV left. The size correction (after Kumagai and Oba) uses a static permittivity of 18 to 30 by axis, from our DFT code's perturbation theory with r²SCAN. That functional gives this crystal a direct gap of only 0.46 eV, so the permittivity is a rough one, from a coarse k-mesh that avoids the points of high symmetry. Of three sites it is on the one that is lowest at a charge of +1, by 0.76 and 0.88 eV in PBEsol. Its other charges were started only there, and on another site its levels may differ. Of the four sites that Cu has, only three were calculated.", "Aligned by the mean electrostatic potential, HSE06's valence-band top lies 0.50 eV below r²SCAN's, and its conduction-band bottom 0.13 eV above r²SCAN's, whose gap is 0.46 eV with the supercell's settings. Unless it is said below, a deep level stays put while those edges move, so its depth changes by that edge's shift.", "The level (+1/0) is shallow: no deeper state of its electron was found by a search that began in PBEsol, and a hydrogen-like model with a calculated band mass of 0.37 free-electron masses binds it by under 0.01 eV.", "At a charge of +1, it has 6 S at 2.57 to 2.62 Å, where Cu had 3 S at 2.30 Å, and lies 0.8 Å off the site.", "At a charge of −1 the extra electrons spread widely from each of the search's usual starting structures that settled in PBEsol, whose conduction band lies too low. So four distorted starting structures were relaxed again at a k-point where that band lies 0.13 eV higher. None gave a settled structure with those electrons localised in the gap. A DX centre isn't ruled out."], "on_the_method": {"known_error": "Twenty donors' levels were 0.15 eV from measured ones on average, but the seven deeper than 0.1 eV were 0.4 off and the worst 1.4; formation energies were 0.5 eV off for Schottky and Frenkel pairs, nearly all in halides, and a like calculation of neutral oxygen vacancies was 0.8 eV off."}}, "run_times": {"this_property": ["Our DFT code, r²SCAN single point (27 atoms, 25 k-points): 12 s on 4 vCPUs (AMD EPYC).", "Our DFT code, HSE06 single point (27 atoms, 32 k-points): 97 s on 32 vCPUs (Intel Xeon).", "Our DFT code, r²SCAN single point with band energies (27 atoms, 32 k-points, bands at 4 k-points): 12 s on 4 vCPUs (AMD EPYC).", "Our DFT code, r²SCAN DFPT permittivity and Born charges with their ground state (27 atoms, 25 k-points): 15 min on 16 vCPUs (AMD EPYC).", "Our DFT code, r²SCAN DFPT Γ-point phonons with their ground state (27 atoms, 25 k-points): 4.1 h on 16 vCPUs (Intel Xeon).", "pydefect, finite-size charge corrections, 11 runs: 2 to 3 s each on 4 vCPUs (AMD EPYC), summing to 25 s.", "Its runs, timed or not, include those on the perfect crystal, and any on an element, but not those behind its hull of competing phases."]}}